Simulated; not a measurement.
{"formula": "CrTa2O6", "space_group": "C2/m", "property": "Bader charges", "method": {"name": "r²SCAN+U (U = 1 eV on Cr), with Bader's analysis of the density", "program": "our DFT code", "known_error": "In our tests on over 100 crystals, our DFT code's and VASP's mean charges of an element differed by 0.01 e in the median, and by about 0.3 e at most, in perchlorates, where our DFT code's match a calculation with all the electrons."}, "notes": ["Sites are numbered by element in the order of the structure's list, and are given only where an element's atoms differ by 0.05 e or more.", "A Bader charge is not an oxidation state: in a salt it's usually smaller, and in an alloy it also counts how the atoms share the space.", "Our own script averages the atoms' charges, and gives any maximum of the density on a bond between two like atoms of a non-metal or metalloid to those atoms.", "The values leave out spin–orbit coupling.", "The remaining notes are on the crystal's structure and ground state.", "In our tests on oxides, the gap in r²SCAN with a U missed measured ones by 0.5 eV on average, and was about as often too wide as too narrow.", "r²SCAN+U can choose the wrong magnetic order, or give one to a crystal that really has none."], "caution": "The crystal's structure or ground state is in some doubt; see the notes after the results.", "structure": {"cell": {"a": 9.839, "b": 3.787, "c": 6.642, "beta": 115.02}, "sites": [["Cr", "2a", 0, 0, 0], ["Ta", "4i", 0.1823, 0, 0.6421], ["O", "4i", 0.014, 0, 0.7052], ["O", "4i", 0.3023, 0, 0.431], ["O", "4i", 0.3466, 0, 0.9045]], "relaxed_in": "r²SCAN+U (U = 1 eV on Cr)", "starting_structure": "a calculated one from the Alexandria database"}, "values": {"mean_charges_e": {"Cr": 1.59, "Ta": 2.95, "O": -1.25}, "charges_of_unlike_sites_e": {"O1": -1.26, "O2": -1.3, "O3": -1.18}, "mean_basin_volumes_Å3": {"Cr": 10.7, "Ta": 9.6, "O": 13.7}}, "ground_state": {"method": "r²SCAN+U", "program": "our DFT code", "energy_above_hull_meV_per_atom": 72, "magnetic_order": "antiferromagnetic"}, "notes_on_the_results": {"notes": ["The remaining notes are on the crystal's structure and ground state.", "Another structure of this formula, one from the Materials Project in space group P-1, lies 50 meV per atom below the crystal.", "Another structure of this formula, one from the Materials Project in space group P4_2/mnm, lies 46 meV per atom below the crystal.", "The lowest calculated mixture of competing phases rests on the fitted energy of Cr, with which that metal's compounds are usually off by 0.1 eV for each of its atoms, and seldom by over 0.3. Alloys and other metal-rich compounds of Cr are left out in r²SCAN+U, and one of them might lower the mixture."]}, "run_times": {"this_property": ["Our DFT code, r²SCAN+U single point with Bader charges (18 atoms, 200 k-points, spin-polarised): 18 s on 16 vCPUs (AMD EPYC)."]}}